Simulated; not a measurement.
{"formula": "EuIr2Ga8", "space_group": "Pbam", "property": "relaxed structure and formation energy", "method": {"name": "r²SCAN", "program": "dft", "known_error": "On alloys and other crystals with few anions or none in our tests, it missed measured formation enthalpies by 0.05 eV per atom and volumes by 1.5% on average. Its competing phases and elements may have used any of our builds. Put on one zero, their energies agreed within 0.13 meV per atom in nine of ten, but about one magnetic run in fifty ended in another state."}, "notes": ["A learned potential took the relaxation's first steps, and DFT finished it. No distortion of lower symmetry was looked for, except any that an order of spins or orbitals brings, so the crystal may be unstable against one.", "The values with spin–orbit coupling rest on a further run, with no atom moved and the spins started along c. All the others leave it out.", "The hull is built from a list of measured and predicted phases of these elements, in the same method. Most of those were relaxed by a learned potential and then loosely by DFT, which in a few left the potential's cell as it was.", "In our tests the cohesive energies of 22 transition metals missed by 0.4 eV per atom on average, and a compound carries its elements' errors in proportion.", "The states at the Fermi level are averaged over about 0.1 eV.", "A label such as Ir1 counts that element's sites, in the structure's order.", "Our list of phases has no other structure of this formula, so none was compared.", "r²SCAN puts Eu's filled 4f levels too high, which narrows the gap of a compound of divalent Eu or closes it, and its volume can be 5% too small.", "r²SCAN can choose the wrong magnetic order in a metal."], "caution": "Some of these results are doubtful; see the notes after them.", "values": {"formation_energy_eV_per_atom": -0.508, "energy_above_hull_meV_per_atom": 4, "cohesive_energy_eV_per_atom": 4.07, "band_gap_eV": 0.0, "states_at_fermi_level_per_eV_per_atom": 0.2, "unenhanced_sommerfeld_coefficient_mJ_per_K2_per_mol_of_atoms": 0.47, "density_g_per_cm3": 9.5, "volume_Å3_per_atom": 17.38, "magnetic_order": "antiferromagnetic", "kind_of_order_is_decided_in_this_method": false, "net_moment_μB_per_formula_unit": 0.0, "formation_energy_with_spin_orbit_eV_per_atom": -0.501, "band_gap_with_spin_orbit_eV": 0.0, "states_at_fermi_level_with_spin_orbit_per_eV_per_atom": 0.23, "dimensions_of_bonding": 3, "is_polar": false, "nearest_neighbours_Å": {"Ir–Ga": 2.37, "Ga–Ga": 2.59, "Eu–Ga": 3.11}, "neighbours": {"Eu": "13 Ga at 3.11 to 3.41 Å", "Ir1": "9 Ga at 2.37 to 2.69 Å and 1 Ir at 3.03 Å", "Ir2": "9 Ga at 2.40 to 2.73 Å", "Ga1 and Ga3": "2 Ir at 2.37 to 2.40 Å (174 to 180° apart), 8 Ga at 2.86 to 2.98 Å and 2 Eu at 3.20 to 3.41 Å [cuboctahedron]", "Ga2": "4 Ir at 2.56 Å and 8 Ga (2 at 2.79, 2 at 2.81 and 4 at 2.94 Å)", "Ga4": "3 Ir (1 at 2.46, 1 at 2.56 and 1 at 2.59 Å) and 10 Ga at 2.94 to 3.25 Å", "Ga5": "2 Ir at 2.73 Å, 8 Ga at 2.81 to 2.98 Å and 2 Eu at 3.11 Å [distorted cuboctahedron]", "Ga6, Ga7, Ga8 and Ga9": "8 Ga at 2.59 to 3.25 Å, 2 Ir at 2.62 to 2.69 Å and 2 Eu at 3.14 to 3.21 Å"}, "lowest_mixture_of_other_formulas": [{"formula": "Ir4Ga9", "space_group": "I4_1/acd", "share_of_atoms": 0.514, "formation_energy_eV_per_atom": -0.486, "structure_is_by_analogy": true}, {"formula": "EuGa4", "space_group": "I4/mmm", "share_of_atoms": 0.376, "formation_energy_eV_per_atom": -0.504, "structure_is_from": "the Materials Project"}, {"formula": "Eu2Ir3Ga9", "space_group": "Cmcm", "share_of_atoms": 0.111, "formation_energy_eV_per_atom": -0.661, "structure_is_from": "the Materials Project"}], "energy_above_that_mixture_meV_per_atom": 4}, "structure": {"cell": {"a": 12.579, "b": 14.7, "c": 4.137}, "sites": [["Eu", "4g", 0.1537, 0.1805, 0], ["Ir", "4g", 0.0347, 0.5986, 0], ["Ir", "4g", 0.1559, 0.9055, 0], ["Ga", "2a", 0, 0, 0], ["Ga", "2d", 0, 0.5, 0.5], ["Ga", "4g", 0.1045, 0.7484, 0], ["Ga", "4g", 0.1583, 0.4576, 0], ["Ga", "4h", 0.0221, 0.8668, 0.5], ["Ga", "4h", 0.05, 0.314, 0.5], ["Ga", "4h", 0.1687, 0.6235, 0.5], ["Ga", "4h", 0.1697, 0.0144, 0.5], ["Ga", "4h", 0.2425, 0.8214, 0.5]], "relaxed_in": "r²SCAN", "before_relaxation": {"source": "a calculated one from the Materials Project", "space_group": "Pbam", "cell": {"a": 12.73, "b": 14.692, "c": 4.175}, "sites": [["Eu", "4g", 0.1568, 0.1804, 0], ["Ir", "4g", 0.0358, 0.597, 0], ["Ir", "4g", 0.1558, 0.9051, 0], ["Ga", "2a", 0, 0, 0], ["Ga", "2d", 0, 0.5, 0.5], ["Ga", "4g", 0.1009, 0.7485, 0], ["Ga", "4g", 0.1591, 0.4565, 0], ["Ga", "4h", 0.0204, 0.8669, 0.5], ["Ga", "4h", 0.0507, 0.3151, 0.5], ["Ga", "4h", 0.1677, 0.6235, 0.5], ["Ga", "4h", 0.17, 0.0131, 0.5], ["Ga", "4h", 0.2417, 0.8229, 0.5]]}}, "notes_on_the_results": {"notes": ["The formation energy is relative to distorted bcc Eu (antiferromagnetic in r²SCAN), fcc Ir and α-Ga.", "The relaxed crystal is itself among the listed phases, one from the Materials Project, and the Materials Project or the COD lists a sample in its space group.", "The magnetic order is undecided, since the lowest states are too close to rank with confidence."]}, "run_times": {"relaxation_and_ground_state": ["The learned potential PET-OMat, first guess at the structure, which DFT may not use (44 atoms): 13 s on 4 vCPUs (AMD EPYC).", "r²SCAN single point, 18 runs (spin-polarised): from 43 s (44 atoms, 90 k-points, light settings) to 6.8 min (88 atoms, 45 k-points, light settings) on 16 vCPUs (Intel Xeon), summing to 50 min.", "r²SCAN relaxation (44 atoms, 60 k-points, spin-polarised, 6 steps): 3.5 min on 16 vCPUs (Intel Xeon).", "r²SCAN single point with band energies (44 atoms, 120 k-points, bands at 84 k-points, spin-polarised): 12 min on 16 vCPUs (Intel Xeon).", "r²SCAN single point with density of states (44 atoms, 24 k-points, 192-point k-mesh for the density of states, spin-polarised): 2.9 min on 16 vCPUs (Intel Xeon).", "r²SCAN+SOC single point with density of states (44 atoms, 24 k-points, 192-point k-mesh for the density of states): 7.6 min on 16 vCPUs (Intel Xeon).", "Together these used 20 vCPU-hours."]}}